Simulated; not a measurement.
{"formula": "Sr2GaSi", "space_group": "P2_1/m", "property": "optical response and colour of a metal", "method": {"name": "r²SCAN", "program": "dft", "known_error": "In our tests on 21 metals, its reflectance near 633 nm missed the measured one by 4 percentage points in the median, but by 19 to 28 in copper, TiN and AuAl₂, and in an earlier test by 38 in VN."}, "notes": ["The spectrum is that of independent particles, without local fields or spin–orbit coupling. The free electrons' damping isn't calculated, but taken as 0.1 eV. The transitions between bands are smeared by 0.1 eV, and their lifetimes, which would smooth peaks and dips, are left out.", "A reflectance is a flat surface's at normal incidence, and the colour is that of its mirror reflection in daylight. They and ε are means over polarisations. The film is free-standing and has that mean ε, and the sunlight is AM1.5G. The sphere is far smaller than the wavelength, and a value for a range is a mean over photon energy. The dip is the lowest clear local minimum from 390 to 750 nm, and its place is only rough.", "The lowest plasmon is taken as the first energy at which ε₁ rises through zero with an ε₂ under 2, or under 5 if that zero is sharp. The strongest peak of energy loss can lie far higher. Over 8 eV ε₁ often grazes zero, so the plasmon can be many eV wide, and another zero could have counted. Its energy hasn't been tested against measurement."], "caution": "The crystal's structure or ground state is in some doubt; see the notes after the results.", "values": {"unscreened_plasma_energy_of_free_electrons_eV": 2.12, "least_unscreened_plasma_energy_over_polarisations_eV": 1.25, "polarisation_of_plasmon_and_onset": "in the direction in which the crystal conducts best", "lowest_plasmon_eV": 11.69, "interband_onset_eV": null, "reflectance_percent": {"450 nm": 43, "550 nm": 40, "633 nm": 45, "650 nm": 43}, "permittivity_at_633_nm": {"ε1": 7.9, "ε2": 16}, "dip_in_reflectance": {"wavelength_nm": 520, "reflectance_percent": 39}, "interband_ε2": {"0.5 eV": 3.2, "0.75 eV": 7.0, "1 eV": 7.7, "1.25 eV": 10, "1.5 eV": 12, "2 eV": 16, "3 eV": 11, "5 eV": 6.5}, "colour_CIELAB": {"L*": 71, "a*": 5, "b*": -1, "C*": 5}, "sunlight_absorbed_by_an_opaque_piece_percent": 59, "daylight_through_a_10_nm_film_percent": 33, "width_of_hyperbolic_range_eV": 0.13, "absorption_of_a_small_sphere_in_water_um2_per_um3": {"400 to 700 nm": 14, "700 to 1350 nm": 5.0}, "mean_interband_ε2_from_800_to_2500_nm": 8.2}, "structure": {"cell": {"a": 6.346, "b": 4.211, "c": 9.236, "beta": 107.55}, "sites": [["Sr", "2e", 0.2071, 0.25, 0.4286], ["Sr", "2e", 0.713, 0.25, 0.9312], ["Ga", "2e", 0.6545, 0.25, 0.2808], ["Si", "2e", 0.1579, 0.25, 0.7815]], "relaxed_in": "r²SCAN", "starting_structure": "a calculated one from the Alexandria database"}, "ground_state": {"method": "r²SCAN", "program": "dft", "energy_above_hull_meV_per_atom": 12, "magnetic_order": "none"}, "notes_on_the_results": {"notes": ["The free electrons' plasma energy is 2.12 eV (2.5 at 38° from c, 2.3 along b and 1.2 at 20° from a). The plasmon is given for light polarised in the direction in which the crystal conducts best. That polarisation's ε₁ first rises through zero at 0.63 eV, but with an ε₂ of 9.6 that is too damped to count as a plasmon. The lowest zero that is sharp, or has little loss, is the plasmon at 11.69 eV.", "Up to 8 eV, the mean ε₂ of the transitions between bands has a local peak of 16 at 2.0 eV. For light polarised in the direction in which the crystal conducts best, the ε₂ of the transitions between bands is already over 1 at 0.3 eV, the lowest energy that is looked at, so no onset is given. A clear window, in which it stays under 1 just above the plasmon, is looked for only where the plasmon lies under 5 eV.", "At 633 nm, by axis, ε is 1.3 + 25i along b, 8.2 + 8.5i at 40° from c and 14 + 14i at 22° from a. Depending on the polarisation, the reflectance runs from 34 to 56%, a contrast of 22 points.", "The absorption of a small sphere of it in water has no strong, clear peak between 0.5 and 5 eV, but rises to 73 μm² per μm³ by 5 eV. The sphere's plasmon needs ε₁ near −3.5 and a small ε₂.", "From 0.38 eV to 0.51 eV the crystal is hyperbolic: ε₁ is negative for one polarisation and positive for another, and in both larger in size than ε₂. The loss matters least at 0.46 eV, where ε is −16 + 10i at 39° from c and 9.4 + 5.9i at 22° from a. Its lower end is set by the positive ε₁, and just beyond it ε is 6.5 + 7.0i at 22° from a. Its upper end is set by the negative ε₁, and just beyond it ε is −8.2 + 8.8i at 39° from c.", "The remaining notes are on the crystal's structure and ground state.", "Another structure of this formula, one from the Materials Project in space group Amm2, lies 9 meV per atom below the crystal."]}, "run_times": {"this_property": ["r²SCAN single point with independent-particle optics (8 atoms, 240 k-points, 120-point k-mesh for the optics, 122 bands, k·p interpolation between the k-points): 1.7 min on 4 vCPUs (AMD EPYC)."]}}